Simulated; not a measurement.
{"formula": "Sr2Au5Ge3", "space_group": "Ibam", "property": "electric field gradients and quadrupole couplings", "method": {"name": "r²SCAN", "program": "dft", "known_error": "These runs use's own PAW data, which differ from the ground state's."}, "notes": ["The gradients are for atoms at rest. Vzz is the tensor's principal value of largest size. A coupling is the size of eQVzz/h, for the isotope's tabulated quadrupole moment Q (Stone, IAEA, INDC(NDS)-0833, 2021). A site's number counts its element's sites in the structure's order.", "Spin–orbit coupling is left out, which can move the gradients at and beside Au. In our tests it moved some heavy elements' by next to nothing, and Bi's in Bi₂Se₃ by over half."], "caution": "Some of these results are doubtful; see the notes after them.", "structure": {"cell": {"a": 10.572, "b": 12.826, "c": 6.431}, "sites": [["Sr", "8j", 0.2485, 0.1283, 0], ["Au", "4a", 0, 0, 0.25], ["Au", "8g", 0, 0.2416, 0.25], ["Au", "8j", 0.134, 0.387, 0], ["Ge", "4b", 0.5, 0, 0.25], ["Ge", "8j", 0.129, 0.8759, 0]], "relaxed_in": "r²SCAN", "starting_structure": "a calculated one from the Alexandria database"}, "values": {"sites": {"Sr": {"Vzz_1e21_V_per_m2": 0.61, "asymmetry": 0.33, "isotope": "87Sr", "quadrupole_coupling_size_MHz": 4.47, "highest_NQR_line_MHz": 0.739}, "Au1": {"Vzz_1e21_V_per_m2": -2.27, "asymmetry": 0.97, "Vzz_axis": "along a", "isotope": "197Au", "quadrupole_coupling_size_MHz": 30.0, "highest_NQR_line_MHz": 17.2}, "Au2": {"Vzz_1e21_V_per_m2": 10.1, "asymmetry": 0.36, "Vzz_axis": "at 80° to its shortest bond (to Ge)", "isotope": "197Au", "quadrupole_coupling_size_MHz": 133, "highest_NQR_line_MHz": 68.1}, "Au3": {"Vzz_1e21_V_per_m2": -8.77, "asymmetry": 0.98, "isotope": "197Au", "quadrupole_coupling_size_MHz": 116, "highest_NQR_line_MHz": 66.6}, "Ge1": {"Vzz_1e21_V_per_m2": -6.45, "asymmetry": 0.31, "isotope": "73Ge", "quadrupole_coupling_size_MHz": 30.6, "highest_NQR_line_MHz": 5.05}, "Ge2": {"Vzz_1e21_V_per_m2": -1.2, "asymmetry": 0.68, "isotope": "73Ge", "quadrupole_coupling_size_MHz": 5.69, "highest_NQR_line_MHz": 0.911}}}, "ground_state": {"method": "r²SCAN", "program": "dft", "energy_above_hull_meV_per_atom": 13, "magnetic_order": "none"}, "notes_on_the_results": {"notes": ["At Au1, a coarser mesh of k-points changes the gradient by 12%.", "By Löwdin's projections in the DFT code, Au1's d orbitals hold 9.61 electrons, and dxy + dx²−y² − (dxz + dyz)/2 − dz² is +0.01, with z along the axis of Vzz; Au2's d orbitals hold 9.67 electrons, and dxy + dx²−y² − (dxz + dyz)/2 − dz² is −0.04, with z along the axis of Vzz; Au3's d orbitals hold 9.59 electrons, and dxy + dx²−y² − (dxz + dyz)/2 − dz² is +0.06, with z along the axis of Vzz. These counts move charge from anions to cations, so they compare only between sites with like neighbours, and to about 0.03 electron. A positive imbalance makes Vzz more positive, but uneven p orbitals, which aren't counted, often outweigh it.", "The gradient at Au1, Au2 and Au3 is less sure than the known error says. Those of linear gold(I) were 11 to 38% too small, and those of square-planar gold(III) up to 1.9 mm/s off, most of all where the measured one is near zero.", "At Sr, Ge1 and Ge2, a coarser mesh of k-points may change the gradient by up to a quarter, or by 0.04 × 10²¹ V/m² where it is small.", "Where the asymmetry is near 1, Vzz's sign and axis say little."]}, "run_times": {"this_property": ["r²SCAN single point with electric field gradients (20 atoms, 540 k-points): 49 s on 16 vCPUs (Intel Xeon).", "r²SCAN single point with electric field gradients on a coarser k-mesh as a check (20 atoms, 256 k-points): 3.5 min on 4 vCPUs (Intel Xeon).", "r²SCAN single point (20 atoms, 256 k-points): 78 s on 16 vCPUs (Intel Xeon).", "Together these used 48 vCPU-minutes."]}}